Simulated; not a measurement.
{"formula": "MoO(PO4)", "space_group": "P-1", "property": "band gap", "method": {"name": "HSE06, without phonons or spin–orbit coupling", "program": "dft", "known_error": "In our one test on a magnet of a 4d or 5d metal HSE06's gap was about 2 eV wider than the measured one, and in 44 magnetic insulators of 3d metals it missed by 0.7 eV on average."}, "notes": ["An atomic sphere holds only a third to three quarters of a 4d or 5d ion's spin.", "Coordinates of k are in the reciprocal axes of the conventional cell.", "The remaining notes are on the crystal's structure and ground state.", "The gap in r²SCAN+U may be too narrow, but a U on Mo or W can also open a gap in a crystal that is really a metal.", "r²SCAN+U can choose the wrong magnetic order, or give one to a crystal that really has none.", "A U can give moments to a compound with one d electron that really has none, as it does the metal SrVO₃, and VO₂, whose ions really pair."], "caution": "Some of these results are doubtful; see the notes after them.", "values": {"band_gap_eV": 2.3, "gap_type": "indirect, but nearly direct", "valence_top_at": "zone-boundary point k = (0.5, 0.5, 0)", "conduction_bottom_at": "zone-boundary point k = (0.5, 0.5, 0.5)", "least_direct_gap_eV": 2.32, "least_direct_gap_at": "zone-boundary point k = (0.5, 0.5, 0)", "sizes_of_the_largest_moments_within_atomic_spheres_μB": {"Mo": 0.42}}, "structure": {"cell": {"a": 7.179, "b": 7.441, "c": 7.561, "alpha": 88.85, "beta": 90.47, "gamma": 62.53}, "sites": [["Mo", "2i", 0.2013, 0.0388, 0.2692], ["Mo", "2i", 0.2963, 0.4541, 0.7717], ["P", "2i", 0.0291, 0.7379, 0.1051], ["P", "2i", 0.4768, 0.2578, 0.3945], ["O", "2i", 0.0206, 0.7573, 0.6706], ["O", "2i", 0.0536, 0.3987, 0.8104], ["O", "2i", 0.1008, 0.8293, 0.2552], ["O", "2i", 0.1443, 0.094, 0.009], ["O", "2i", 0.2204, 0.6138, 0.9911], ["O", "2i", 0.2968, 0.3787, 0.5201], ["O", "2i", 0.3379, 0.9088, 0.5007], ["O", "2i", 0.394, 0.1641, 0.2546], ["O", "2i", 0.4532, 0.6039, 0.7036], ["O", "2i", 0.4992, 0.2291, 0.8351]], "relaxed_in": "r²SCAN+U (U = 2.7 eV on Mo)", "starting_structure": "a calculated one from the Materials Project"}, "ground_state": {"method": "r²SCAN+U", "program": "dft", "energy_above_hull_meV_per_atom": 12, "band_gap_eV": 1.83, "magnetic_order": "antiferromagnetic"}, "notes_on_the_results": {"notes": ["HSE06 can hold up moments and open a false gap in a compound of a 4d or 5d metal that is really a metal, as many ruthenates and molybdates are.", "The remaining notes are on the crystal's structure and ground state.", "Started from a learned potential's guess instead, DFT relaxes the crystal into another form, with space group P2_1/c and 12.40 Å³ per atom, which is 7 meV per atom lower.", "The crystal lies 12 meV per atom above another structure of this formula, one from the Materials Project in space group P4/n."]}, "run_times": {"this_property": ["HSE06 single point with band energies, 2 runs (28 atoms, 3×3×3 k-mesh, bands at 7 k-points, spin-polarised): 70 s to 1.9 min each on 16 vCPUs.", "PBEsol+U single point, 2 runs (28 atoms, 8 k-points, spin-polarised): 21 to 26 s each on 4 vCPUs (Intel Xeon).", "PBEsol+U search for the lowest filling of the orbitals (28 atoms, 8 k-points, spin-polarised, light settings): 2.5 min on 4 vCPUs (Intel Xeon).", "Together these used 63 vCPU-minutes."]}}